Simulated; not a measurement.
{"formula": "Li2CeCoF8", "space_group": "Cmmm", "property": "magnetic ground state among collinear orders", "method": {"name": "r²SCAN+U (U = 1 eV on Ce and 2.3 eV on Co)", "program": "dft", "known_error": "On oxides and halides with a U in our tests, it told rightly whether a magnet has a net moment or is an antiferromagnet in 158 of 184, missed measured ordered moments by 0.3 μB on average, and gave an order to 10 of 11 that really have none."}, "notes": ["The moments are spins alone, and a site's is that within a sphere whose radius is about 0.4 of its atom's shortest bond.", "A label such as F2 counts that element's sites, in the structure's order.", "In our tests on five chlorides and bromides, the gap in r²SCAN with a U was up to 1.5 eV too narrow. We have tested no fluoride, whose gap may be several eV too narrow."], "caution": "Some of these results are doubtful; see the notes after them.", "structure": {"cell": {"a": 6.438, "b": 6.724, "c": 6.855}, "sites": [["Li", "4k", 0, 0, 0.311], ["Ce", "2b", 0.5, 0, 0], ["Co", "2c", 0.5, 0, 0.5], ["F", "4i", 0, 0.1875, 0], ["F", "4j", 0, 0.2086, 0.5], ["F", "8o", 0.2945, 0, 0.259]], "relaxed_in": "r²SCAN+U (U = 1 eV on Ce and 2.3 eV on Co)", "starting_structure": "a calculated one from the Alexandria database"}, "values": {"magnetic_order": "ferromagnetic", "kind_of_order_is_decided_in_this_method": false, "net_moment_μB_per_formula_unit": 3.0, "magnetisation_T": 0.24, "site_moments_μB": {"Co": 2.61, "F2": 0.04}, "list_of_orders": [{"order": "spins opposed in half of the Co–Co pairs at 4.65 Å and none at 6.85 Å", "energy_meV_per_magnetic_atom": -0.1}, {"order": "spins opposed in half of the Co–Co pairs at 4.65 Å and all at 6.85 Å", "energy_meV_per_magnetic_atom": -0.1}, {"order": "parallel spins", "energy_meV_per_magnetic_atom": 0}, {"order": "spins opposed in all of the Co–Co pairs at 4.65 Å and all at 6.85 Å", "energy_meV_per_magnetic_atom": 0.1}]}, "ground_state": {"method": "r²SCAN+U", "program": "dft", "energy_above_hull_meV_per_atom": 81}, "notes_on_the_results": {"notes": ["By their coarse meshes of k-points, the list's energies can be several meV off.", "The lowest orders that were compared lie within 1 meV per magnetic atom of each other, so in this method the crystal would order only below about 10 K, if at all, unless other pairs of spins couple more strongly.", "The magnetic order is undecided, since the lowest states are too close to rank with confidence. One of them has opposed spins and no net moment, and the values are for another.", "No state is clearly lower than this one, of those found from seven collinear starts. The list's distances and energies, per Co, are from rougher runs with fewer k-points, on the structure relaxed from parallel spins. With the full k-points, and relaxed only where that promised a gain, the best other state lies 0.1 meV per Co lower. That is so slight that parallel spins are shown by convention. The list leaves out further states, from +0.1 up.", "The electrons with a U may settle in several states, and this is the lowest that a search found in this cell."]}}